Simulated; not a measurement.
{"formula": "RbAuO2", "space_group": "Cmcm", "property": "Seebeck coefficient against doping and temperature", "of": {"carriers": "holes"}, "method": {"name": "Boltzmann equation at a constant relaxation time, on HSE06's bands with spin–orbit coupling, as our own script fitted them to its levels and r²SCAN's", "program": "The DFT code and BoltzTraP2 26.3.1", "known_error": "In our only tests with gaps over 1 eV in r²SCAN, on three oxides and TiCoSb, whose gaps reach 2.2 eV, it fell short of all 14 measured coefficients, typically by a third."}, "notes": ["BoltzTraP2 interpolated the bands from 384 k-points that symmetry leaves distinct, and misses further points near the edges by about 1 meV.", "Each mass is that of one parabolic band with as many holes and the same conductivity or Seebeck coefficient.", "While one sign of carrier conducts, the coefficient depends on how the relaxation time changes with energy, and not on its length. The second set of values has scattering in proportion to the density of states, which in doped crystals missed measurements by more, nearly always falling short, and sometimes had the wrong sign.", "Doping only moves the Fermi level in the static crystal's bands, which is crude at 10²¹ per cm³. Phonon drag and polarons are left out, and whether the crystal can be so doped or so heated isn't calculated.", "The remaining notes are on the crystal's structure and ground state.", "In our tests on compounds of Rh, Ir, Pd, Pt or Au with oxygen or a halogen, the gap in r²SCAN was typically 30 to 50% narrower than HSE06's, which may itself be too wide."], "caution": "Some of these results are doubtful; see the notes after them.", "values": {"net_doping_per_cm3": [1e+18, 1e+19, 1e+20, 1e+21], "seebeck_coefficient_microvolt_per_K": {"300 K": [722, 524, 326, 136], "600 K": [794, 596, 398, 203], "900 K": [833, 634, 436, 239]}, "seebeck_coefficient_with_scattering_by_density_of_states_microvolt_per_K": {"300 K": [699, 501, 304, 115], "600 K": [771, 572, 375, 182], "900 K": [821, 623, 425, 232]}, "seebeck_coefficient_by_axis_microvolt_per_K": {"a": {"300 K": [689, 490, 292, 100], "600 K": [751, 553, 355, 160], "900 K": [781, 583, 384, 186]}, "b": {"300 K": [711, 512, 313, 106], "600 K": [741, 542, 343, 136], "900 K": [758, 560, 361, 155]}, "c": {"300 K": [725, 526, 329, 139], "600 K": [798, 600, 401, 207], "900 K": [836, 638, 440, 243]}}, "conductivity_over_relaxation_time_1e18_per_ohm_m_s": {"300 K": [0.011, 0.11, 1.1, 11], "600 K": [0.01, 0.1, 1.0, 9.9], "900 K": [0.0095, 0.095, 0.95, 9.2]}, "conductivity_over_relaxation_time_by_axis_1e18_per_ohm_m_s": {"a": {"300 K": [0.0016, 0.016, 0.15, 1.2], "600 K": [0.001, 0.01, 0.1, 0.88], "900 K": [0.00077, 0.0077, 0.076, 0.68]}, "b": {"300 K": [0.0018, 0.018, 0.18, 1.6], "600 K": [0.0012, 0.012, 0.12, 1.0], "900 K": [0.00084, 0.0084, 0.083, 0.71]}, "c": {"300 K": [0.031, 0.31, 3.1, 30], "600 K": [0.029, 0.29, 2.9, 28], "900 K": [0.027, 0.27, 2.7, 26]}}, "fermi_level_below_the_valence_band_top_eV": {"300 K": [-0.16, -0.1, -0.04, 0.04], "600 K": [-0.37, -0.25, -0.13, 0.01], "900 K": [-0.59, -0.41, -0.23, -0.04]}, "conductivity_mass_in_electron_masses": {"300 K": [2.5, 2.5, 2.5, 2.6], "600 K": [2.7, 2.7, 2.7, 2.8], "900 K": [3.0, 3.0, 3.0, 3.1]}, "seebeck_mass_in_electron_masses": {"300 K": [5.9, 5.9, 5.8, 5.3], "600 K": [5.1, 5.1, 5.1, 4.9], "900 K": [4.6, 4.6, 4.6, 4.5]}, "highest_power_factor_over_relaxation_time_1e10_W_per_m_K2_s": {"300 K": 21, "600 K": 41, "900 K": 53}, "doping_at_that_power_factor_per_cm3": {"300 K": 7e+20, "600 K": 1e+21, "900 K": 1e+21}, "seebeck_coefficient_at_that_power_factor_microvolt_per_K": {"300 K": 166, "600 K": 203, "900 K": 239}, "gap_of_these_bands_eV": 3.32}, "structure": {"cell": {"a": 4.674, "b": 12.279, "c": 6.034}, "sites": [["Rb", "4c", 0, 0.2, 0.25], ["Au", "4c", 0, 0.4975, 0.25], ["O", "8f", 0, 0.3921, -0.0048]], "relaxed_in": "r²SCAN", "starting_structure": "a measured one from the Crystallography Open Database"}, "ground_state": {"method": "r²SCAN", "program": "dft", "energy_above_hull_meV_per_atom": 0, "magnetic_order": "none"}, "notes_on_the_results": {"notes": ["The bands are r²SCAN's, corrected by a fit to HSE06's own levels at 44 k-points. Near the edges the fit misses a point that is left out of it by about 2 meV, on average.", "The bands have a gap of 3.32 eV, against a gap of 1.98 eV in r²SCAN with spin–orbit coupling.", "Within 0.3 eV of their top, the valence bands have maxima at the zone-boundary point k = (0.5, 0.5, 0) (one valley) and at Γ (one valley, 0.09 eV lower). Here k is in the reciprocal axes of the conventional cell. Valleys with a barrier of under 15 meV between them count as one.", "The values without an axis are for grains of all orientations side by side. It can conduct under 5% as well along a and along b as it does at best, so the coefficient there is of little use.", "The highest power factor is sought among the dopings of 10¹⁷ to 10²¹ per cm³ that give the coefficient the carriers' own sign, and leave the Fermi level within 0.5 eV of the gap. At 600 and 900 K it is still rising at one of those limits."]}, "run_times": {"this_property": ["r²SCAN+SOC single point with band energies, 4 runs (8 atoms, 48 k-points): from 12 s (bands at 50 k-points) to 21 s (bands at 121 k-points) on 16 vCPUs (AMD EPYC), summing to 73 s.", "r²SCAN+SOC single point with band energies (8 atoms, 48 k-points, bands at 12 k-points): 14 s on 4 vCPUs (AMD EPYC).", "Gaussian-process model of a hybrid's correction to the bands, 3 runs: 1 to 2 s each on 4 vCPUs (AMD EPYC), summing to 5 s.", "HSE06+SOC single point with band energies, 2 runs (8 atoms, 36 k-points, light settings): 51 s (bands at 14 k-points) and 58 s (bands at 18 k-points) on 16 vCPUs (AMD EPYC).", "BoltzTraP2, band interpolation and Boltzmann transport (8 atoms, 7 bands, 384 irreducible k-points): 7 s on 4 vCPUs (AMD EPYC).", "BoltzTraP2, band interpolation and search for valleys (8 atoms, 7 bands, 384 irreducible k-points): 5 s on 4 vCPUs (AMD EPYC).", "Together these used 51 vCPU-minutes."]}}